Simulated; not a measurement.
{"formula": "MgPd5P", "space_group": "P4/mmm", "property": "vacancy", "of": {"defect": "Pd vacancy", "site": ["Pd", "4i", 0, 0.5, 0.2962], "charge": 0}, "method": {"name": "r²SCAN supercell, relaxed in a fixed cell", "program": "dft", "known_error": "In 25 pure metals the vacancy's energy was 0.3 eV from the measured one on average and up to 1.1 eV off; no alloy or metallic compound was checked, and of magnetic compounds only two oxides, whose O vacancies were 0.3 and 0.9 eV too high."}, "notes": ["It is in a supercell of 56 atoms that repeats every 10.4 Å.", "In the compound the chemical potential of Pd is at most its element's, and wherever it is lower, the vacancy costs less by as much.", "An element's sites are numbered in the order in which the structure lists them."], "values": {"formation_energy_with_its_atom_put_in_its_element_eV": 1.4, "the_same_with_no_atom_moved_eV": 1.56, "element_as": "fcc Pd (space group Fm-3m, ferromagnetic in r²SCAN, unlike the real metal; the moments lower that metal by about 10 meV per Pd atom)", "change_of_net_moment_muB": 0.0}, "structure": {"cell": {"a": 3.907, "c": 6.91}, "sites": [["Mg", "1a", 0, 0, 0], ["Pd", "1c", 0.5, 0.5, 0], ["Pd", "4i", 0, 0.5, 0.2962], ["P", "1d", 0.5, 0.5, 0.5]], "relaxed_in": "r²SCAN", "starting_structure": "a calculated one from the Materials Project"}, "ground_state": {"method": "r²SCAN", "program": "dft", "energy_above_hull_meV_per_atom": 0, "magnetic_order": "none"}, "notes_on_the_results": {"notes": ["Of the sites that DFT relaxed, the cheapest is Pd2.", "Relaxing moves the nearest atoms: 2 P by 0.06 Å outwards; 7 Pd by 0.01 to 0.17 Å inwards; 2 Mg by 0.01 Å inwards.", "A learned potential (PET-OMat) gave DFT its first guesses, and found no other low minimum by pushing the atoms around this vacancy. Also relaxed: Pd1, 0.18 eV higher (its largest move is Mg's 0.03 Å). That comparison is only on the relaxation's coarser k-points."]}, "run_times": {"this_property": ["The learned potential PET-OMat, relaxations of a supercell with a vacancy (55 atoms, 2 defect positions): 26 s on 16 vCPUs (Intel Xeon).", "r²SCAN relaxation in a fixed cell, 3 runs (16 k-points, 4 steps): from 21 s to 30 s (both of those: 55 atoms) on 16 vCPUs (AMD EPYC), summing to 80 s.", "r²SCAN single point, 6 runs (55 atoms): from 24 s (16 k-points) to 2.8 min (192 k-points) on 16 vCPUs (AMD EPYC), summing to 5.9 min.", "r²SCAN single point, 3 runs: from 7 s (7 atoms, 128 k-points) to 41 s (55 atoms, 16 k-points) on 4 vCPUs (AMD EPYC), summing to 70 s.", "Together these used 2.1 vCPU-hours.", "Its runs, timed or not, include those on the perfect crystal, but not any shared ones behind its element's energy."]}}